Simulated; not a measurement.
{"formula": "Y2Rh3Zn", "space_group": "R-3m", "property": "electric field gradients and quadrupole couplings", "method": {"name": "r²SCAN", "program": "dft", "known_error": "In our tests on 74 crystals, 83 quadrupole couplings of various elements lay typically 10% from the measured ones, and within 25% four times in five, though small ones can be far off."}, "notes": ["The gradients are for atoms at rest. Vzz is the tensor's principal value of largest size. A coupling is the size of eQVzz/h, for the isotope's tabulated quadrupole moment Q (Stone, IAEA, INDC(NDS)-0833, 2021)."], "caution": "Some of these results are doubtful; see the notes after them.", "values": {"sites": {"Y": {"Vzz_1e21_V_per_m2": 1.64, "asymmetry": 0.0}, "Rh": {"Vzz_1e21_V_per_m2": 9.98, "asymmetry": 0.96}, "Zn": {"Vzz_1e21_V_per_m2": -5.8, "asymmetry": 0.0, "Vzz_axis": "along c", "isotope": "67Zn", "quadrupole_coupling_size_MHz": 17.1, "highest_NQR_line_MHz": 5.13}}}, "structure": {"cell": {"a": 5.532, "c": 11.954}, "sites": [["Y", "6c", 0, 0, 0.3698], ["Rh", "9d", 0.5, 0, 0.5], ["Zn", "3a", 0, 0, 0]], "relaxed_in": "r²SCAN", "starting_structure": "a guess, made by putting other elements into another crystal's structure, and relaxing or resizing it with learned potentials"}, "ground_state": {"method": "r²SCAN", "program": "dft", "energy_above_hull_meV_per_atom": 0, "magnetic_order": "none"}, "notes_on_the_results": {"notes": ["At Y and Rh, a coarser mesh of k-points may change the gradient by up to a quarter, or by 0.04 × 10²¹ V/m² where it is small.", "Where the asymmetry is near 1, Vzz's sign and axis say little."]}, "run_times": {"this_property": ["r²SCAN single point with electric field gradients (6 atoms, 16×16×16 k-mesh): 18 s on 16 vCPUs (AMD EPYC).", "r²SCAN single point with electric field gradients (6 atoms, 13×13×13 k-mesh): 27 s on 4 vCPUs (AMD EPYC).", "Together these used 6.6 vCPU-minutes."]}}